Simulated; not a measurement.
{"formula": "Cs2GeS4", "space_group": "C2/m", "property": "spin–orbit splittings at the band edges", "method": {"name": "r²SCAN with spin–orbit coupling", "program": "dft", "known_error": "In our tests on 11 semiconductors with no atom heavier than tellurium, r²SCAN's split-off energies were typically 5% under the measured ones (in Carrier and Wei, arXiv:cond-mat/0403409), while its gaps are usually too narrow, and its spin splittings have had only one test against measurement (Sakano et al., arXiv:1205.3005)."}, "notes": ["The bands, and so the gap, were made self-consistent with spin–orbit coupling, with no atom moved.", "The crystal has an inversion, which with time reversal keeps every level twofold, so no band's spins are split.", "Coordinates of k are in the reciprocal axes of the conventional cell.", "The remaining notes are on the crystal's structure and ground state.", "The gap in r²SCAN+rVV10 is typically 20 to 30% too narrow, by our tests."], "caution": "The crystal's structure or ground state is in some doubt; see the notes after the results.", "values": {"r²SCAN_gap_without_the_coupling_eV": 2.74, "r²SCAN_gap_with_the_coupling_eV": 2.73, "valence_top_at": "zone-boundary point k = (1, 0, 0)", "conduction_bottom_at": "near k = (0.58, 0, −0.67)", "valence_spin_splitting_meV": 0, "valence_spin_splitting_coefficient_α_eV_Å": 0, "conduction_spin_splitting_meV": 0, "conduction_spin_splitting_coefficient_α_eV_Å": 0}, "structure": {"cell": {"a": 14.688, "b": 7.335, "c": 9.768, "beta": 122.42}, "sites": [["Cs", "4i", 0.0841, 0, 0.3493], ["Cs", "4i", 0.336, 0, 0.2122], ["Ge", "4i", 0.3427, 0, 0.7968], ["S", "4i", 0.1858, 0, 0.765], ["S", "4i", 0.3744, 0, 0.6067], ["S", "8j", 0.0795, 0.2559, 0.0306]], "relaxed_in": "r²SCAN+rVV10", "starting_structure": "a measured one from the Crystallography Open Database"}, "ground_state": {"method": "r²SCAN+rVV10", "program": "dft", "energy_above_hull_meV_per_atom": 0, "magnetic_order": "none"}, "notes_on_the_results": {"notes": ["Without the coupling, neither edge is a threefold level that lies clear of the other bands, so no split-off energy is given.", "The remaining notes are on the crystal's structure and ground state.", "Learned potentials relaxed some other structures of this formula and put them higher, and DFT didn't calculate them, so one may still be lower."]}, "run_times": {"this_property": ["r²SCAN single point (14 atoms, 3×3×3 k-mesh): 7 s on 4 vCPUs (AMD EPYC).", "r²SCAN single point (14 atoms, 96 k-points): 7 s on 16 vCPUs (AMD EPYC).", "r²SCAN single point with band energies, 2 runs (14 atoms, 3×3×3 k-mesh): 7 s (bands at 33 k-points) and 11 s (bands at 65 k-points) on 16 vCPUs (AMD EPYC).", "r²SCAN single point with band energies (14 atoms, 3×3×3 k-mesh, bands at 23 k-points): 21 s on 4 vCPUs (AMD EPYC).", "r²SCAN+SOC single point with band energies (14 atoms, 3×3×3 k-mesh, with a search for the band edges over many further k-points): 15 s on 16 vCPUs (AMD EPYC).", "Together these used 13 vCPU-minutes."]}}